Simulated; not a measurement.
{"formula": "HfPdPtCu", "space_group": "I-4m2", "property": "relaxed structure and formation energy", "method": {"name": "r²SCAN", "program": "dft", "known_error": "On alloys and other crystals with few anions or none in our tests, it missed measured formation enthalpies by 0.05 eV per atom and volumes by 1.5% on average. Its competing phases and elements may have used any of our builds. Put on one zero, their energies agreed within 0.13 meV per atom in nine of ten, but about one magnetic run in fifty ended in another state."}, "notes": ["A learned potential took the relaxation's first steps, and DFT finished it. No distortion of lower symmetry was looked for, except any that an order of spins or orbitals brings, so the crystal may be unstable against one.", "The values with spin–orbit coupling rest on a further run, with no atom moved. All the others leave it out.", "The hull is built from a list of measured and predicted phases of these elements, in the same method. Most of those were relaxed by a learned potential and then loosely by DFT, which in a few left the potential's cell as it was.", "In our tests the cohesive energies of 22 transition metals missed by 0.4 eV per atom on average, and a compound carries its elements' errors in proportion.", "The states at the Fermi level are averaged over about 0.1 eV.", "The formation energy is relative to hcp Hf, fcc Pd (ferromagnetic in r²SCAN, unlike the real metal; the moments lower that metal by about 10 meV per Pd atom), fcc Pt and fcc Cu.", "Our list of phases has no other structure of this formula, so none was compared."], "structure": {"cell": {"a": 3.991, "c": 7.715}, "sites": [["Hf", "2a", 0, 0, 0], ["Pd", "2c", 0, 0.5, 0.25], ["Pt", "2d", 0, 0.5, 0.75], ["Cu", "2b", 0, 0, 0.5]], "relaxed_in": "r²SCAN", "before_relaxation": {"source": "a calculated one from the Open Quantum Materials Database", "space_group": "I-4m2", "cell": {"a": 4.017, "c": 7.758}, "sites": [["Hf", "2a", 0, 0, 0], ["Pd", "2c", 0, 0.5, 0.25], ["Pt", "2d", 0, 0.5, 0.75], ["Cu", "2b", 0, 0, 0.5]]}}, "values": {"formation_energy_eV_per_atom": -0.795, "energy_above_hull_meV_per_atom": 15, "cohesive_energy_eV_per_atom": 5.8, "band_gap_eV": 0.0, "states_at_fermi_level_per_eV_per_atom": 0.35, "unenhanced_sommerfeld_coefficient_mJ_per_K2_per_mol_of_atoms": 0.82, "density_g_per_cm3": 14.69, "volume_Å3_per_atom": 15.36, "magnetic_order": "none", "formation_energy_with_spin_orbit_eV_per_atom": -0.789, "band_gap_with_spin_orbit_eV": 0.0, "states_at_fermi_level_with_spin_orbit_per_eV_per_atom": 0.35, "dimensions_of_bonding": 3, "is_polar": false, "nearest_neighbours_Å": {"Hf–Pd": 2.78, "Hf–Pt": 2.78, "Pd–Cu": 2.78}, "neighbours": {"Hf": "4 Pd at 2.78 Å, 4 Pt at 2.78 Å and 4 Cu at 2.82 Å [cuboctahedron]", "Pd": "4 Hf at 2.78 Å, 4 Cu at 2.78 Å and 4 Pt at 2.82 Å [cuboctahedron]", "Pt": "4 Hf at 2.78 Å, 4 Cu at 2.78 Å and 4 Pd at 2.82 Å [cuboctahedron]", "Cu": "4 Pd at 2.78 Å, 4 Pt at 2.78 Å and 4 Hf at 2.82 Å [cuboctahedron]"}, "shortest_distances_of_other_pairs_Å": {"Hf–Hf": 3.99, "Pd–Pd": 3.99, "Pt–Pt": 3.99, "Cu–Cu": 3.99}, "lowest_mixture_of_other_formulas": [{"formula": "HfPd3", "space_group": "P6_3/mmc", "share_of_atoms": 0.333, "formation_energy_eV_per_atom": -0.881, "structure_is_from": "the Materials Project"}, {"formula": "HfPt2Cu", "space_group": "I4/mmm", "share_of_atoms": 0.333, "formation_energy_eV_per_atom": -0.923, "structure_is_from": "OQMD"}, {"formula": "HfPtCu4", "space_group": "F-43m", "share_of_atoms": 0.167, "formation_energy_eV_per_atom": -0.426, "structure_is_from": "Alexandria"}, {"formula": "HfPtCu", "space_group": "Cmcm", "share_of_atoms": 0.167, "formation_energy_eV_per_atom": -0.825, "structure_is_by_analogy": true}], "energy_above_that_mixture_meV_per_atom": 15}, "notes_on_the_results": {"notes": ["No lower state came from starting with parallel or opposed spins."]}, "run_times": {"relaxation_and_ground_state": ["The learned potential PET-MAD, first guess at the structure, which DFT may not use (4 atoms): 12 s on 4 vCPUs (AMD EPYC).", "r²SCAN single point, 8 runs: from 6 s (4 atoms, 128 k-points, spin-polarised) to 37 s (8 atoms, 300 k-points, spin-polarised, light settings) on 4 vCPUs (AMD EPYC), summing to 2.2 min.", "r²SCAN relaxation (4 atoms, 600 k-points, 5 steps): 13 s on 4 vCPUs (AMD EPYC).", "r²SCAN relaxation (4 atoms, 3,456 k-points, 5 steps): 15 s on 16 vCPUs (AMD EPYC).", "r²SCAN single point with band energies (4 atoms, 800 k-points, bands at 301 k-points): 19 s on 4 vCPUs (AMD EPYC).", "r²SCAN single point with density of states (4 atoms, 15×15×15 k-mesh): 29 s on 4 vCPUs (AMD EPYC).", "r²SCAN+SOC single point with density of states (4 atoms, 15×15×15 k-mesh): 33 s on 16 vCPUs (AMD EPYC).", "Together these used 27 vCPU-minutes."]}}